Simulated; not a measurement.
{"material": "amorphous Al₂O₃", "defect": "interstitial Zn", "method": "These results are calculated by density functional theory, in the hybrid HSE06 unless a key names another functional. The film is modelled by 6 periodic cells, with no surface, which were chosen from 8 for a low energy and a wide gap. First the learned potential PET-MAD-S 1.6 quenched them from the melt at about 60 K/ps, with springs to keep hot anions from pairing. r²SCAN then aged each by keeping whichever of over 100 local disturbances lowered it, and r²SCAN+rVV10 relaxed it to zero stress. Plain r²SCAN then relaxed its atoms once more. Each site is a random hollow of a cell. The film only relaxes about the defect, and isn't melted or annealed with it, so an impurity that was there during growth may be bonded otherwise. The search can move the defect by a bond or more, and to another place at each charge. Our plane-wave PAW DFT code relaxed each charge at fixed volume and spin, first in r²SCAN (500 eV) from distorted starts and from the neighbouring charges' structures, and then in HSE06 (450 eV) from the best of those, at the k-point (¼, ¼, ¼), with Γ too for the band edges. Spin–orbit coupling and zero-point motion are left out. Charged cells have Kumagai and Oba's correction, and vertical levels that of Gake et al., both in our own code, with the film's dielectric constants from perturbation theory in r²SCAN, at Γ in one to three of its cells.", "known_error": "In our tests, mostly on vacancies, H and main-group guests in oxides and nitrides, a site's thermodynamic level in HSE06 moved by 0.05 eV in VASP at the same structures (root mean square), by 0.2 in a cell four times as large, and by 0.2 with 60% more starts, which moved a mean of six sites by 0.1. Most hardly moved, and a few by 1 eV or more. Those starts moved HSE06's vertical levels by 0.4 eV, and formation energies in both HSE06 and r²SCAN by 0.2, apart from two sites in Si₃N₄. Where we compared them, HSE06's gaps of such cells lay from about 1.5 eV under measured ones (SiO₂ and AlN) to about 1 over (Nb₂O₅), so whether a level near an edge is in a real film's gap isn't settled.", "check_against_measurements": "In HSE06, eleven vertical levels in amorphous oxides were 0.9 eV from measured absorption, photoemission and detrapping energies (root mean square), which misses our bar of 0.6, though an absorption also has the attraction that these leave out. The error in a change was 1.2 eV, against 2.1 for predicting none. HSE06's thermodynamic levels in two silicate glasses failed against redox potentials in melts: under 80% of pairs were in order, and changes were worse than predicting none. A melt compensates each charge and these cells don't, and the errors follow the defect's charge, by about 1 eV for each unit.", "definitions": "A level is the Fermi level at which two relaxed charges are equal in energy, whatever barrier lies between them. A vertical level keeps the atoms of its first charge, and has no attraction between electron and hole. Each method's edges are its own highest filled and lowest empty levels of the same cell with nothing added. They can be tail states, and they and the film's own traps can lie on the miscoordinated atoms that a fast quench leaves. U is the level at which a charge gains an electron less that at which it loses one. It is given only at sites where every carrier is on or beside the defect, and the spin on the Zn changes in both steps with no bond between anions made or broken, so its mean needn't be the difference of the mean levels. A carrier counts as spread if under about half of it lies in a sphere of 15 atoms' volume. So small a cell can't hold a shallow, hydrogen-like state. A state with no unpaired electron is spin-restricted. Each method has its own state of each charge, which is the lowest that it found, except that one with a spread carrier has to be 0.7 eV lower to count, and one with a carrier trapped elsewhere 0.5 eV. Charges that weren't tried can be lower, as the film itself can trap further carriers. A bond is any contact within 0.45 Å of the covalent radii's sum that no third atom bridges at over 80°. Formation energies have the Fermi level at the method's own valence edge, and exchange atoms with hcp Zn. They leave out what the glass itself gained, where undoing the defect shows a gain. If the Zn held all the change, its formal valence would be the charge. An atom's spin or share is that in its Voronoi cell.", "charges_tried": ["+2", "+1", "0"], "site": "1 of 6", "place_angstrom": [1.05, 9.16, 2.74], "the_host_cells_atoms_by_number_of_bonds_in_r2scan": {"Al": {"4": 16, "5": 25, "6": 3}, "O": {"3": 57, "4": 9}}, "structure_before_relaxing_made_from_the_r2scan_host": {"lattice_angstrom": [[10.449, 0.259, -0.019], [0.262, 10.756, 0.165], [-0.018, 0.166, 10.526]], "positions_angstrom": {"Al1": [6.58, 10.98, 6.12], "Al2": [1.52, 3.31, 2.31], "Al3": [10.37, 10.93, 10.51], "Al4": [8.77, 9.14, 6.63], "Al5": [0.96, 8.06, 4.69], "Al6": [7.98, 6.15, 5.68], "Al7": [7.41, 5.79, 0.95], "Al8": [1.61, 1.05, 4.25], "Al9": [8.69, 9.91, 3.99], "Al10": [6.87, 8.11, 9.58], "Al11": [3.22, 6.97, 6.41], "Al12": [0.59, 3.12, 9.96], "Al13": [7.49, 10.69, 8.89], "Al14": [1.97, 8.17, 0.34], "Al15": [7.81, 3.78, 6.49], "Al16": [9.69, 1.61, 2.25], "Al17": [3.84, 7.44, 8.91], "Al18": [6.01, 8.2, 6.85], "Al19": [8.77, 5.45, 8.91], "Al20": [4.64, 2.1, 4.0], "Al21": [2.36, 0.94, 8.54], "Al22": [9.95, 7.95, 9.27], "Al23": [9.3, 7.01, 3.03], "Al24": [0.28, 5.63, 0.72], "Al25": [6.92, 1.86, 1.5], "Al26": [3.53, 3.02, 10.41], "Al27": [8.29, 2.46, 8.82], "Al28": [2.07, 0.73, 1.0], "Al29": [0.48, 2.52, 6.94], "Al30": [1.43, 8.69, 7.69], "Al31": [2.34, 6.33, 3.1], "Al32": [4.79, 7.46, 1.51], "Al33": [3.37, 9.71, 3.6], "Al34": [5.03, 2.28, 7.23], "Al35": [3.55, 10.23, 6.75], "Al36": [7.92, 4.07, 3.42], "Al37": [2.69, 4.0, 5.0], "Al38": [4.94, 5.2, 5.42], "Al39": [5.03, 4.35, 2.28], "Al40": [3.0, 4.25, 7.91], "Al41": [9.11, 1.53, 5.36], "Al42": [6.05, 3.78, 9.64], "Al43": [5.94, 10.16, 3.1], "Al44": [8.3, 9.64, 1.15], "O45": [1.94, 4.58, 3.37], "O46": [7.37, 9.26, 7.85], "O47": [2.87, 2.28, 4.47], "O48": [5.61, 1.81, 5.51], "O49": [8.24, 3.07, 4.85], "O50": [7.26, 5.09, 9.97], "O51": [0.45, 1.38, 5.6], "O52": [5.01, 6.96, 5.99], "O53": [10.07, 8.86, 7.75], "O54": [2.48, 8.13, 3.67], "O55": [6.75, 4.95, 2.36], "O56": [8.8, 0.74, 9.12], "O57": [8.7, 5.3, 7.07], "O58": [3.09, 5.77, 5.11], "O59": [8.58, 5.74, 4.06], "O60": [0.42, 1.44, 0.49], "O61": [3.13, 1.2, 10.1], "O62": [4.38, 0.35, 3.52], "O63": [6.9, 3.4, 7.97], "O64": [2.2, 10.81, 2.81], "O65": [1.96, 10.34, 7.85], "O66": [0.55, 2.14, 3.14], "O67": [9.4, 3.76, 9.33], "O68": [7.03, 10.84, 1.94], "O69": [7.63, 7.79, 6.01], "O70": [8.44, 10.92, 6.26], "O71": [6.68, 4.94, 5.61], "O72": [0.93, 1.95, 8.52], "O73": [2.21, 3.86, 9.5], "O74": [0.57, 3.97, 1.0], "O75": [9.1, 6.2, 1.45], "O76": [1.55, 7.63, 6.25], "O77": [3.39, 8.48, 7.52], "O78": [3.28, 6.01, 8.01], "O79": [5.64, 2.51, 2.51], "O80": [9.16, 0.23, 1.28], "O81": [1.66, 3.81, 6.61], "O82": [7.11, 9.7, 10.31], "O83": [8.29, 7.22, 9.16], "O84": [4.59, 4.06, 4.02], "O85": [6.38, 7.2, 0.72], "O86": [4.09, 6.06, 2.31], "O87": [1.51, 6.75, 1.33], "O88": [4.86, 3.98, 0.5], "O89": [5.26, 9.76, 6.36], "O90": [4.51, 3.19, 8.81], "O91": [9.11, 2.58, 7.05], "O92": [0.46, 6.75, 3.66], "O93": [5.56, 7.6, 8.55], "O94": [9.7, 9.16, 10.57], "O95": [8.35, 2.8, 2.16], "O96": [4.81, 8.87, 2.59], "O97": [3.57, 1.15, 7.28], "O98": [8.56, 8.64, 2.68], "O99": [4.19, 3.9, 6.51], "O100": [6.98, 2.36, 10.28], "O101": [3.71, 7.99, 10.61], "O102": [1.62, 10.07, 10.91], "O103": [6.21, 0.95, 7.76], "O104": [2.65, 10.26, 5.2], "O105": [9.19, 0.72, 3.74], "O106": [2.79, 2.45, 1.48], "O107": [7.01, 10.05, 4.48], "O108": [9.82, 9.03, 5.05], "O109": [10.35, 6.18, 9.54], "O110": [1.44, 7.9, 9.27], "Zn111": [1.05, 9.16, 2.74]}}, "gap_in_hse06_ev": 5.67, "gap_in_r2scan_ev": 4.57, "levels": [{"charges": "+2/+1", "above_valence_edge_in_hse06_ev": 3.1, "below_conduction_edge_in_hse06_ev": 2.57, "above_valence_edge_in_r2scan_ev": 2.21}, {"charges": "+1/0", "above_valence_edge_in_hse06_ev": 3.39, "below_conduction_edge_in_hse06_ev": 2.28, "above_valence_edge_in_r2scan_ev": 2.55}], "vertical_levels": [{"from_charge": "+1", "to_charge": "+2", "above_valence_edge_in_hse06_ev": 1.39, "below_conduction_edge_in_hse06_ev": 4.29}, {"from_charge": "+1", "to_charge": "0", "above_valence_edge_in_hse06_ev": 4.73, "below_conduction_edge_in_hse06_ev": 0.95}, {"from_charge": "0", "to_charge": "+1", "above_valence_edge_in_hse06_ev": 1.95, "below_conduction_edge_in_hse06_ev": 3.72}], "u_by_charge_in_hse06_ev": {"+1": 0.29}, "states_in_hse06": [{"charge": "+2", "unpaired_electrons": 0, "lowest_of_the_charges_tried_at_fermi_levels": "below 3.10 eV", "formation_energy_in_r2scan_ev": -2.32, "correction_included_in_hse06_ev": 1.2, "bonds_of_the_added_Zn": "O at 1.95, O at 2.04, O at 2.08, O at 2.10 Å", "unpaired_electrons_tried_in_either_method": [0], "starts": {"HSE06": 1, "r²SCAN": 7}, "largest_force_ev_per_angstrom": 0.041, "relaxed_positions_of_atoms_that_moved_over_0.15_angstrom": {"Al9": [8.57, 9.91, 4.18], "Al14": [2.12, 7.99, 0.28], "Al23": [9.11, 7.16, 2.96], "Al31": [2.67, 6.27, 3.16], "O59": [8.72, 5.84, 4.08], "O64": [2.08, 10.64, 2.82], "O80": [9.36, 0.06, 1.43], "O86": [4.26, 6.08, 2.31], "O87": [1.66, 6.66, 1.36], "O92": [0.23, 7.59, 3.24], "O98": [8.27, 8.73, 2.74], "O101": [3.83, 7.91, 10.55], "O102": [1.61, 9.87, 11.06], "O107": [6.88, 10.15, 4.48], "Zn111": [0.64, 9.22, 2.25]}}, {"charge": "+1", "unpaired_electrons": 1, "carriers": "on or beside the defect", "lowest_of_the_charges_tried_at_fermi_levels": "above 3.10 eV and below 3.39 eV", "formation_energy_in_r2scan_ev": -0.11, "correction_included_in_hse06_ev": 0.4, "bonds_of_the_added_Zn": "O at 2.03, O at 2.07, O at 2.21, Al at 2.64 Å", "atoms_with_most_spin": [{"atom": "Zn111", "spin": 0.44}, {"atom": "Al5", "spin": 0.12, "from_the_added_atom_angstrom": 2.6, "bonds": "O at 1.73, O at 1.75, O at 1.81, O at 1.91, Zn at 2.64 Å"}], "unpaired_electrons_tried_in_either_method": [1], "starts": {"HSE06": 1, "r²SCAN": 17}, "largest_force_ev_per_angstrom": 0.038, "relaxed_positions_of_atoms_that_moved_over_0.15_angstrom": {"Al14": [2.04, 8.03, 0.31], "Al16": [9.54, 1.62, 2.43], "O60": [0.55, 1.34, 0.27], "O80": [9.35, 0.19, 1.38], "O102": [1.62, 9.92, 11.1], "O108": [9.71, 8.89, 5.14], "Zn111": [0.78, 9.49, 2.44]}}, {"charge": "0", "unpaired_electrons": 0, "carriers": "on or beside the defect", "lowest_of_the_charges_tried_at_fermi_levels": "above 3.39 eV", "formation_energy_in_r2scan_ev": 2.44, "bonds_of_the_added_Zn": "O at 2.09, O at 2.19, Al at 2.44, Al at 2.87 Å", "unpaired_electrons_tried_in_either_method": [0, 2], "starts": {"HSE06": 1, "r²SCAN": 18}, "largest_force_ev_per_angstrom": 0.043, "relaxed_positions_of_atoms_that_moved_over_0.15_angstrom": {"Al5": [0.9, 8.17, 4.58], "Al16": [9.51, 1.63, 2.45], "O54": [2.64, 8.06, 3.69], "O60": [0.58, 1.35, 0.24], "O64": [2.42, 10.81, 2.75], "O66": [0.57, 1.99, 3.03], "O69": [7.51, 7.75, 6.14], "O72": [0.98, 2.04, 8.38], "O102": [1.6, 9.95, 11.1], "O105": [9.01, 0.71, 3.85], "O108": [9.62, 8.78, 5.16], "Zn111": [0.76, 9.55, 2.57]}}]}